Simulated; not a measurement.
{"formula": "Ba2SrWO6", "space_group": "R-3", "property": "point defect", "of": {"defect": "Eu on Sr's site"}, "method": {"name": "r²SCAN supercell at one k-point, searched from several starting structures in PBEsol, corrected for its size, and set against HSE06's band edges", "program": "VASP 6.6.1, with our DFT code for the band edges and the permittivity, and pydefect 0.10.1 for the correction", "known_error": "Levels of a 4f shell weren't checked against measurement, but in r²SCAN Eu's lay 1.1 and 2.9 eV nearer the valence band, in two crystals, than an empirical model of spectra puts them; formation energies were 0.5 eV off for Schottky and Frenkel pairs, nearly all in halides, and a like calculation of neutral oxygen vacancies was 0.8 eV off."}, "notes": ["Charges from +3 to −1 were calculated, in a supercell of 60 atoms whose images lie 10.4 Å apart. There, at one mean-value k-point, away from Γ, VASP relaxed 16 defect structures with PBEsol, and then, with r²SCAN, the best at each charge that the defect held. A relaxation stops, often at its first step in the second functional, once it is predicted to gain under 4 meV more in the first or 8 meV in the second, and that gain is counted. One that runs out of steps may have up to 50 meV left. The size correction (after Kumagai and Oba) uses a static permittivity of 21 to 43 by axis.", "Where Eu has a partly filled d or f shell, its levels are less sure, since r²SCAN misplaces such a shell. Spin–orbit coupling is left out, though it is strong in the f shell of Eu.", "The remaining notes are on the crystal's structure and ground state.", "In a wide-gap oxide of Ti, V, Nb, Ta, Mo or W, the gap in r²SCAN is typically 0 to 15% below the measured edge of absorption, by our tests."], "caution": "Some of these results are doubtful; see the notes after them.", "values": {"host_band_gap_eV": 4.44, "stable_charges": [3, 2, 1, 0], "transition_levels": [{"charges": "+3/+2", "above_valence_band_eV": 1.04, "below_conduction_band_eV": 3.4}, {"charges": "+2/+1", "above_valence_band_eV": 1.31, "below_conduction_band_eV": 3.12}, {"charges": "+1/0", "above_valence_band_eV": 3.21, "below_conduction_band_eV": 1.23}], "formation_energy_with_fermi_level_at_valence_band_top_eV": {"+3": -5.74, "+2": -4.7, "+1": -3.38, "0": -0.17}, "formation_energy_with_fermi_level_in_mid_gap_eV": -1.16, "growth_for_these_energies": {"favours_the_defect": "most", "chemical_potentials_from_elements_at_0_K_eV": {"Eu": -1.83, "Sr": -1.63}, "in_equilibrium_with": ["solid Ba₂EuWO₆ (structure by analogy)"]}, "unpaired_electrons": {"+3": 4, "+2": 5, "+1": 6, "0": 7}, "capture_of_a_carrier": {"charge_before": 2, "captures": "electron", "zero_phonon_line_eV": 3.12, "relaxation_energy_eV": 0.54, "mean_phonon_energy_meV": 64, "huang_rhys_factor": 8.4, "classical_barrier_to_nonradiative_capture_eV": 3.09, "emission_peak_if_radiative_eV": 2.58, "emission_width_at_300_K_eV": 0.48}}, "structure": {"cell": {"a": 6.125, "c": 14.634}, "sites": [["Ba", "6c", 0, 0, 0.2525], ["Sr", "3a", 0, 0, 0], ["W", "3b", 0, 0, 0.5], ["O", "18f", 0.0444, 0.4612, 0.2426]], "relaxed_in": "r²SCAN", "starting_structure": "a calculated one from the Materials Project"}, "ground_state": {"method": "r²SCAN", "program": "our DFT code", "energy_above_hull_meV_per_atom": 0, "magnetic_order": "none"}, "notes_on_the_results": {"notes": ["Its formation energy is below zero at every Fermi level, so either the crystal takes up this defect in bulk, or a competing phase that would limit it isn't listed.", "Aligned by the mean electrostatic potential, HSE06's valence-band top lies 0.72 eV below r²SCAN's, and its conduction-band bottom 0.36 eV above r²SCAN's, whose gap is 3.36 eV with the supercell's settings. These values leave out spin–orbit coupling, which narrows the ground state's gap by 0.02 eV. Unless it is said below, a deep level stays put while those edges move, so its depth changes by that edge's shift.", "At a charge of +1, with six unpaired electrons and 97% of the atoms' spin on one Eu, it has 6 O at 2.32 Å, where Sr had 6 O at 2.43 Å. At a charge of 0, with seven unpaired electrons and 94% of the atoms' spin on one Eu, it has 6 O at 2.37 Å, where Sr had 6 O at 2.43 Å. At a charge of +2, with five unpaired electrons and 86% of the atoms' spin on one Eu, it has 6 O at 2.23 to 2.32 Å, where Sr had 6 O at 2.43 Å. At a charge of +3, with four unpaired electrons and 75% of the atoms' spin on one Eu, it has 6 O at 2.24 to 2.27 Å, where Sr had 6 O at 2.43 Å.", "At a charge of +2 the defect can capture an electron from the conduction-band bottom, which frees 3.12 eV. The atoms then move, by 2.2 amu^½ Å in mass-weighted distance, and give 0.54 eV to phonons, so the emission peaks at 2.58 eV. Of that relaxation, 0.16 eV is the correction for the cell's size, mostly for the ions' polarisation beyond it. The motion and its forces are only those within the cell. By the forces that set off that motion, the phonons' mean energy is 64 meV, and so the Huang–Rhys factor is 8.4. That makes the band 0.44 eV wide at half its height in the cold, and 0.48 eV at 300 K. The two states' parabolas cross 3.1 eV up, which is the classical barrier to capture without light. Any error in HSE06's gap passes into these energies. Stiff modes rule the phonons' mean energy, so the Huang–Rhys factor is a lower bound. This isn't the light of a transition within Eu's own d or f shells, which wasn't calculated. The electron is taken from its band's edge, though by this method it first traps itself in this crystal, by 0.29 eV, which would lower the zero-phonon line by as much. In our tests in GaN, this method's emission peaks were 0.15 to 0.9 eV too low.", "O₂ is taken as no richer than at 1000 K and 1 bar, and all else is at 0 K. With the Fermi level less than 3.38 eV above the valence-band top its energy is below zero, so it would form until it had pushed the Fermi level back.", "By this method, the last hole at a charge of +3 is bound hardly more deeply, if at all, than one that traps itself in the perfect crystal, which gains 0.90 eV with its self-interaction avoided. So it may belong or pass to the host, and that charge may not be stable. Each charge's spin was set by Hund's rule. Only the nearest neighbours are listed, so longer bonds may be left out. In such a compound of W, HSE06's gap may be too wide as well as too narrow, and the levels' depths err with it. The edges' error also passes into the formation energies of charged states, and of those with a shallow or localised carrier.", "Another form of this crystal is 1 meV per atom lower, so this one may be unstable to a distortion that this supercell can't hold."]}, "run_times": {"this_property": ["Our DFT code, r²SCAN single point (10 atoms, 4×4×4 k-mesh): 7 s on 4 vCPUs (AMD EPYC).", "Our DFT code, HSE06 single point with band energies (10 atoms, 3×3×3 k-mesh, bands at 2 k-points): 21 s on 16 vCPUs (AMD EPYC).", "Our DFT code, r²SCAN single point with band energies (10 atoms, 5×5×5 k-mesh, bands at 4 k-points): 6 s on 4 vCPUs (AMD EPYC).", "Our DFT code, r²SCAN DFPT Γ-point phonons, permittivity and Born charges with their ground state (10 atoms, 4×4×4 k-mesh, further k-points of its own for the field's response): 17 s on 16 vCPUs (AMD EPYC).", "pydefect, finite-size charge corrections, 19 runs: 2 to 4 s each on 4 vCPUs, summing to 50 s.", "Its runs, timed or not, include those on the perfect crystal, and any on an element, but not those behind its hull of competing phases."]}}